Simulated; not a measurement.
{"formula": "CsScAmSe5", "space_group": "Cmcm", "property": "orbital make-up of the electronic states", "method": {"name": "r²SCAN+rVV10, with Löwdin's projections of the states", "program": "our DFT code", "known_error": "In our tests on 61 crystals, our DFT code and VASP agreed within 0.05 eV on a centre and 1 point on a share nine times in ten, but another choice of orbitals often changes a share by 10 to 60% of itself, and typically moves a centre by 0.1 eV, or by 0.3 for an early metal's d and 0.7 for a metal's p."}, "notes": ["Our DFT code projects the states on free atoms' orbitals, made orthogonal by Löwdin's method, and our own script averages over energy, so counts and shares are approximate.", "A shell's centre is the mean energy of the middle 80% of its filled states, over all its element's atoms, and its marks are the means around their 10% and 90% points. Its count includes its share of the bonds, so a formally empty shell has one too.", "Energies are from the Fermi level, and states are counted down to −12 eV, or −17 for Cs 5p, Sc 3d, Am 6d and Se 4p. A shell may have gaps between its marks, so its centre is a mean and needn't be a level. Weight in a distant band can pull a mark far out, and the centre too.", "In reality the 5f states of Am are much changed by spin–orbit coupling and by correlation, which are left out, so their figures are only a rough guide.", "Densities of states are of both spins, and are converged to about 5%, except beside narrow peaks and in dips. Those at the Fermi level are averaged over about 0.1 eV, so beside a steep edge they take in its tail.", "The empty d shell of Cs isn't projected on, though those of Ca, Sr and Ba are. So the other atoms' figures take in part of that weight, and can read up to about a fifth higher than they would beside one of those three.", "The rest of the states lies in shells that aren't named, such as most elements' outer s, or in no orbital, as between the atoms. Most metals' empty p shells aren't projected on, so their neighbours' counts and shares take in part of that weight.", "The d shells of Sc and Am are wide enough to take in part of the neighbours' states, so their weight in the filled states and at the Fermi level can be too high.", "These states are calculated without spin–orbit coupling, which would split Cs 5p and Se 4p.", "The remaining notes are on the crystal's structure and ground state.", "Nearly all the compounds of Am from which the hull is built are copies of like elements' compounds, so a missing competing phase is likelier than usual.", "A partly filled 5f shell has several states in r²SCAN, and a calculation can end in one that is up to 0.1 eV per atom above the lowest, with another gap and another ranking of the magnetic orders. In our tests against measurement, r²SCAN bound trivalent americium too weakly, by about 0.8 eV for each Am atom, and tetravalent by 0.4. So it can make americium divalent where it really isn't.", "The ground state's moments on americium are the spins alone, without the orbital moments that spin–orbit coupling brings. In trivalent americium, the usual kind, the orbital moment cancels the spin, so americium may really have no moment.", "r²SCAN puts the filled 5f levels of americium too high and the empty ones too low, which can close a gap.", "r²SCAN+rVV10 can give a metal moments that are too large, or that the real one lacks, and can choose the wrong order."], "caution": "The crystal's structure or ground state is in some doubt; see the notes after the results.", "values": {"filled_shells": {"Cs 5p": {"electrons_per_atom": 6.0, "centre_eV": -8.2, "lower_mark_eV": -8.6, "upper_mark_eV": -7.8}, "Sc 3d": {"electrons_per_atom": 1.6, "centre_eV": null, "lower_mark_eV": null, "upper_mark_eV": -0.9}, "Am 6d": {"electrons_per_atom": 2.2, "centre_eV": null, "lower_mark_eV": null, "upper_mark_eV": -1.1}, "Am 5f": {"electrons_per_atom": 6.3, "centre_eV": -1.08, "lower_mark_eV": -1.9, "upper_mark_eV": -0.5}, "Se 4p": {"electrons_per_atom": 4.5, "centre_eV": -2.22, "lower_mark_eV": -4.1, "upper_mark_eV": -0.7}}, "states_at_the_fermi_level_per_eV_per_atom": 0.33, "mean_states_per_eV_per_atom_in_ranges_from_the_fermi_level": {"−1.5 to 0 eV": 1.11, "−0.3 to 0 eV": 0.36, "0 to 0.3 eV": 0.4, "0 to 1.5 eV": 0.17}, "shares_at_the_fermi_level_percent": {"Am 5f": 46, "Se 4p": 45, "Am 6d": 4, "Sc 3d": 3, "the rest": 3}, "states_at_the_fermi_level_per_eV_per_atom_of_its_element": {"Sc 3d": 0.08, "Am 6d": 0.095, "Am 5f": 1.21, "Se 4p": 0.24}}, "structure": {"cell": {"a": 4.019, "b": 21.352, "c": 10.677}, "sites": [["Cs", "4c", 0, 0.1624, 0.25], ["Sc", "4a", 0, 0, 0], ["Am", "4c", 0, 0.3884, 0.25], ["Se", "4c", 0, 0.9879, 0.25], ["Se", "8f", 0, 0.1998, 0.6408], ["Se", "8f", 0, 0.4141, 0.516]], "relaxed_in": "r²SCAN+rVV10", "starting_structure": "a guess, made by putting other elements into another crystal's structure, with its cell estimated from like compounds, by learned potentials and a fit to DFT's volumes"}, "ground_state": {"method": "r²SCAN+rVV10", "program": "our DFT code", "energy_above_hull_meV_per_atom": 44, "magnetic_order": "antiferromagnetic", "kind_of_order_is_decided_in_this_method": false}, "notes_on_the_results": {"notes": ["Part of Sc 3d lies far down, among the s bands, which pull its lower mark down to −7.9 eV, and can pull its centre too, which comes out at −2.17 eV, so neither is given as a value.", "Part of Am 6d lies far down, among the s bands, which pull its lower mark down to −12.7 eV, and can pull its centre too, which comes out at −4.57 eV, so neither is given as a value.", "Within 1.5 eV of the Fermi level the density of states, per eV and atom and averaged over about 0.1 eV, is highest (2.05) at −0.90 eV. It stays above half of that from −1.98 to −0.63 eV, which reaches beyond those 1.5 eV. Within 1.5 eV of the Fermi level it is lowest (0.000) at +1.35 eV.", "The remaining notes are on the crystal's structure and ground state.", "The magnetic order is undecided, since the lowest states are too close to rank with confidence.", "Spin–orbit coupling takes the ground state's density of states at the Fermi level from 0.33 to 0.46 per eV per atom."]}, "run_times": {"this_property": ["Our DFT code, r²SCAN+rVV10 single point with density of states (32 atoms, 108 k-points, 288-point k-mesh for the density of states, spin-polarised): 10 min on 16 vCPUs (Intel Xeon)."]}}